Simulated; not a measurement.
{"formula": "BaSrMg2", "space_group": "Fm-3m", "property": "surface energy and work function", "of": {"face": "(1 1 1)", "termination": "half a plane of Sr, with Mg at 1.24 Å beneath it as cut"}, "method": {"name": "r²SCAN on a slab", "program": "dft", "known_error": "In our r²SCAN tests, work functions were 0.2 eV too low on average and up to 0.7 (37 faces of 16 crystals), and five elements' mean surface energies within 21% of measurement; compounds' are untested."}, "notes": ["The surface stress is rough: in our test on one face of a metal, it went from 0.8 to 1.9 N/m with the mesh and the thickness.", "The cut leaves half of one plane on each side, and a face that ends in a whole plane can have very different values.", "The cut breaks 12.6 Sr–Mg (3.71 Å), 9.4 Ba–Sr (4.29 Å) and 6.3 Ba–Mg (3.71 Å) bonds per nm², for the two new faces together.", "The slab is bare and stoichiometric. A learned potential (PET-OMat) chose its cut and starting positions, from which r²SCAN relaxed it. A reconstruction may have been missed, and no other thickness was tried."], "values": {"surface_energy_J_per_m2": 0.59, "work_function_eV": 2.62, "tensile_surface_stress_averaged_over_directions_N_per_m": 0.1, "outer_atoms_move_out_from_slab_middle_A": {"Sr": -0.1}}, "structure": {"cell": {"a": 8.575}, "sites": [["Ba", "4a", 0, 0, 0], ["Sr", "4b", 0.5, 0.5, 0.5], ["Mg", "8c", 0.25, 0.25, 0.25]], "relaxed_in": "r²SCAN", "starting_structure": "a calculated one from the Alexandria database", "slab": {"atoms": 24, "thickness_A": 14.9, "surface_cell": {"a": 6.06, "b": 10.5, "gamma": 90.0}}}, "ground_state": {"method": "r²SCAN", "program": "dft", "energy_above_hull_meV_per_atom": 38, "magnetic_order": "none"}, "notes_on_the_results": {"notes": ["Another cut of this face gives 0.56 J/m², as the mean of its two sides.", "Another cut of this face gives 0.53 J/m², as the mean of its two sides."]}, "run_times": {"this_property": ["The learned potential PET-OMat, first guess at the structure, which DFT may not use (4 atoms): 6 s on 4 vCPUs (AMD EPYC).", "The learned potential PET-OMat, screening and relaxations of candidate slabs, 3 runs (at most 112 atoms): from 20 s (1 face) to 94 s (9 faces) on 16 vCPUs, summing to 2.3 min.", "r²SCAN relaxation in a fixed cell, 6 runs (cell with vacuum): from 22 s (12 atoms, 36 k-points, 4 steps) to 2.1 min (32 atoms, 18 k-points, 5 steps) on 16 vCPUs (Intel Xeon), summing to 5.0 min.", "r²SCAN single point, 6 runs: from 12 s (16 atoms, 81 k-points, cell with vacuum) to 58 s (32 atoms, 45 k-points, cell with vacuum) on 16 vCPUs, summing to 3.4 min.", "r²SCAN single point, 5 runs: from 50 s (4 atoms, 1,134 k-points) to 94 s (4 atoms, 1,386 k-points) on 4 vCPUs (Intel Xeon), summing to 5.3 min.", "Together these used 3.2 vCPU-hours.", "These runs were for 6 cuts of its faces together."]}}